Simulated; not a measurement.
{"formula": "SiO2", "space_group": "P3_221", "property": "self-trapping of a carrier as a small polaron", "of": {"carrier": "electron"}, "method": {"name": "r²SCAN supercell at one k-point, searched from several distortions in PBEsol, with the carrier's self-interaction avoided by taking its energy from an orbital of the distorted, neutral cell and its forces from a run with a twentieth of it", "program": "VASP 6.6.1, with our DFT code for the permittivities", "known_error": "In 34 cases in oxides and halides, of which only three were free holes, it agreed with measurement on whether a carrier traps itself."}, "notes": ["A starting distortion around a single atom was calculated for Si, and for no other element.", "The remaining notes are on the crystal's structure and ground state.", "The gap in r²SCAN is typically 20 to 30% too narrow, by our tests."], "structure": {"cell": {"a": 4.923, "c": 5.418}, "sites": [["Si", "3a", 0.4693, 0, "2/3"], ["O", "6c", 0.1448, 0.7315, 0.5483]], "relaxed_in": "r²SCAN", "starting_structure": "a measured one from the Crystallography Open Database"}, "values": {"trapping_energy_eV": 0.0}, "ground_state": {"method": "r²SCAN", "program": "our DFT code", "energy_above_hull_meV_per_atom": 0, "magnetic_order": "none"}, "notes_on_the_results": {"notes": ["The supercell has 72 atoms, and its images lie 9.8 Å apart. In that cell, at one mean-value k-point, away from Γ, VASP relaxed two starting distortions with PBEsol, in which none bound the electron, and then the likeliest of them with r²SCAN. In r²SCAN, at that k-point, the undistorted cell's lowest empty orbital is 71% on O and 29% on Si, counting only what lies within spheres about the atoms, which would miss much of it if it is s-like.", "No self-trapped electron was found. From the likeliest starting structure it spread too far to count as localised in both functionals, even when the forces that it exerts on the atoms were artificially increased. So the trapping energy is given as 0. A large polaron, wider than the cell, isn't ruled out."]}, "run_times": {"this_property": ["Our DFT code, r²SCAN single point (9 atoms, 5×5×5 k-mesh): 3 s on 4 vCPUs (AMD EPYC).", "Our DFT code, r²SCAN DFPT Γ-point phonons, permittivity and Born charges with their ground state (9 atoms, 5×5×5 k-mesh, 5×5×5 k-mesh for the density and further k-points of its own for the field's response): 11 s on 16 vCPUs (AMD EPYC).", "pydefect, finite-size charge corrections: 3 s on 4 vCPUs (AMD EPYC)."]}}